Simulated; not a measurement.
{"formula": "K2Li2NpSe4", "space_group": "C2/m", "property": "Mössbauer parameters", "of": {"nucleus": "237Np"}, "method": {"name": "r²SCAN+rVV10", "program": "dft", "known_error": "In our tests its isomer shifts missed 6 measured ones by 6 mm/s on average, of a range of 92."}, "notes": ["The parameters are for atoms at rest. They are calculated with harder PAW data than usual. Velocities are for the γ ray of 59.54 keV. The coupling is eQVzz, for the ground level's tabulated quadrupole moment Q of +3886 mb (Stone, IAEA, INDC(NDS)-0833, 2021).", "The isomer shift is against NpAl₂, from the density at the nucleus by a straight line that is fitted to the measured shifts of 6 sites. So few sites, of which only one is in a metal, make the known error itself unsure. The one of Np(VI) was missed by 16 mm/s when it was left out of the fit. We haven't compared this nucleus's calculated couplings with measured ones.", "Spin–orbit coupling is left out, which can move the gradients at and beside Np. In our tests it moved some heavy elements' by next to nothing, and Bi's in Bi₂Se₃ by over half.", "The gradients are those of the magnetic state, whose order, uneven filling of the orbitals or slight distortion can give a site a gradient or an asymmetry that the structure's symmetry forbids.", "The remaining notes are on the crystal's structure and ground state.", "A partly filled 5f shell has several states in r²SCAN, and a calculation can end in one that is up to 0.1 eV per atom above the lowest, with another gap and another ranking of the magnetic orders.", "The ground state's moments on neptunium are the spins alone, without the orbital moments that spin–orbit coupling brings. The real moments on neptunium, and their order, may be quite different, or they may vanish.", "r²SCAN puts the filled 5f levels of neptunium too high and the empty ones too low, so the real gap may be much wider than r²SCAN's.", "With spin–orbit coupling a gap in r²SCAN+rVV10 is usually too narrow, so it needn't be nearer the real one than the gap without.", "r²SCAN+rVV10 can choose the wrong magnetic order, or give one to a crystal that really has none."], "structure": {"cell": {"a": 15.249, "b": 4.211, "c": 7.707, "beta": 110.53}, "sites": [["K", "4i", 0.1377, 0, 0.5623], ["Li", "4i", 0.317, 0, 0.0108], ["Np", "2a", 0, 0, 0], ["Se", "4i", 0.1965, 0, 0.1776], ["Se", "4i", 0.4836, 0, 0.2378]], "relaxed_in": "r²SCAN+rVV10", "starting_structure": "a calculated one from the Alexandria database"}, "values": {"sites": {"Np": {"isomer_shift_mm_per_s": 0, "quadrupole_coupling_mm_per_s": null}}}, "ground_state": {"method": "r²SCAN+rVV10", "program": "dft", "energy_above_hull_meV_per_atom": 0, "magnetic_order": "antiferromagnetic"}, "notes_on_the_results": {"notes": ["At Np the calculation gives a quadrupole coupling eQVzz of +20.17 mm/s, from Vzz = +10.3 at 76° to its shortest bond (to Se) and η = 0.38, with Vzz in 10²¹ V/m².", "No quadrupole coupling is given as a value, since the f shell may be partly filled, and this calculation can't be relied on for which of its orbitals are filled.", "No hyperfine field is given, since at Np it usually comes mostly from the 5f electrons' orbital moment, which needs spin–orbit coupling."]}, "run_times": {"this_property": ["r²SCAN+rVV10 single point with electric field gradients (18 atoms, 100 k-points, spin-polarised, 800 eV cutoff): 15 min on 32 vCPUs (Intel Xeon)."]}}